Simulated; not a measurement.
{"material": "amorphous As₂₃S₇₇", "nominal_atomic_percent": {"As": 23.0, "S": 77.0}, "how_its_cells_were_made": "A learned potential (a NEP) cooled 6 melts of about 100 atoms (starting temperature 1200 K) at 0.7 K/ps, under 0.3 GPa, and another, PET-MAD, annealed them. VASP, in r²SCAN+rVV10 without spin, then relaxed each glass's atoms and volume at 0 K. The melts were cooled under a load, which was chosen to bring six trial glasses near their measured densities. So fast a quench leaves more disorder than a real glass has, and the composition may really crystallise or unmix.", "cell": "Number 6 of 6. One cell's values scatter about the glass's.", "atoms_in_the_cell": {"As": 24, "S": 79}, "structure": {"method": "A learned potential's quench, last relaxed in r²SCAN+rVV10 by our DFT code.", "cubic_cell_side_angstrom": 14.118, "positions_angstrom": {"As": [[3.79, 11.43, 8.29], [13.32, 1.21, 0.42], [11.15, 0.64, 11.75], [12.55, 2.94, 7.32], [1.5, 11.83, 2.73], [11.06, 9.41, 12.39], [2.65, 8.21, 2.78], [2.96, 5.2, 11.91], [12.92, 8.53, 8.88], [3.57, 9.88, 13.51], [6.29, 13.93, 6.33], [9.69, 11.78, 3.81], [10.38, 0.76, 6.37], [10.69, 6.38, 12.87], [3.06, 2.41, 2.18], [12.24, 7.61, 4.22], [4.07, 8.31, 6.04], [8.42, 8.3, 8.26], [4.56, 5.29, 5.85], [0.74, 3.88, 3.69], [7.39, 11.48, 8.76], [1.51, 12.9, 10.04], [7.93, 1.5, 11.49], [1.71, 2.06, 6.76]], "S": [[10.67, 5.86, 8.71], [7.3, 9.1, 1.56], [1.33, 1.18, 13.63], [1.37, 6.41, 13.04], [9.49, 7.91, 11.73], [12.81, 11.42, 4.12], [6.51, 9.56, 7.94], [0.1, 1.62, 8.27], [11.07, 9.84, 9.17], [8.33, 7.07, 6.37], [10.01, 4.95, 4.43], [0.82, 11.77, 0.51], [5.69, 5.74, 7.82], [5.32, 11.25, 13.1], [11.75, 7.99, 14.05], [13.73, 6.92, 2.61], [3.31, 3.02, 8.18], [1.97, 2.99, 0.22], [10.71, 1.91, 8.29], [1.28, 1.7, 3.4], [6.7, 10.0, 12.09], [8.68, 9.78, 4.48], [6.18, 6.72, 13.08], [1.49, 7.4, 10.0], [13.74, 11.71, 9.56], [5.0, 12.36, 5.25], [13.67, 9.52, 6.93], [11.44, 10.92, 2.64], [6.72, 5.28, 1.93], [11.57, 4.65, 10.14], [8.51, 2.0, 5.79], [5.51, 12.61, 9.24], [5.25, 5.85, 0.55], [11.97, 5.41, 4.83], [12.37, 4.41, 0.74], [5.3, 7.05, 4.59], [2.46, 11.93, 13.44], [8.2, 12.23, 2.09], [10.79, 12.92, 10.46], [2.77, 2.52, 10.08], [3.72, 9.88, 1.68], [7.95, 12.48, 6.76], [12.46, 5.96, 11.42], [3.39, 13.54, 4.65], [7.49, 0.69, 4.58], [1.11, 8.13, 11.85], [13.82, 13.09, 3.48], [6.35, 3.36, 2.5], [14.02, 8.01, 5.59], [12.19, 6.72, 7.67], [12.59, 3.03, 13.35], [7.6, 5.33, 7.22], [2.85, 9.55, 4.63], [9.68, 10.79, 13.59], [12.14, 1.86, 5.37], [10.09, 3.49, 2.99], [8.94, 8.52, 2.94], [6.33, 0.73, 0.38], [3.21, 13.37, 2.6], [8.77, 3.43, 12.37], [2.72, 6.49, 6.39], [12.48, 13.67, 13.22], [10.35, 4.51, 1.22], [3.43, 6.76, 10.31], [5.92, 1.4, 12.6], [0.82, 4.02, 5.98], [12.3, 13.13, 9.09], [8.35, 11.18, 12.05], [6.72, 10.84, 2.39], [9.2, 0.32, 12.92], [9.97, 9.79, 7.46], [8.21, 4.89, 11.05], [6.26, 5.41, 11.45], [2.63, 10.94, 10.21], [7.53, 2.05, 1.37], [2.85, 4.52, 3.03], [2.4, 13.18, 7.93], [0.54, 8.64, 1.96], [1.44, 3.91, 10.8]]}}, "density": {"method": "The volume that VASP's r²SCAN+rVV10 gave after the learned potential's quench.", "known_error": "It was about 4% under the measured density in 32 chalcogenide glasses and films.", "g_per_cm3": 2.56}, "thermal_conductivity": {"method": "Calculated by the harmonic theory of Allen and Feldman, in r²SCAN+rVV10 without spin, by our plane-wave PAW DFT code. That relaxed the cell's atoms again at its volume, to 0.003 eV/Å, and found its force constants by perturbation theory, at 300 eV and Γ. They were interpolated to 4×4×4 wavevectors, with the long-ranged forces of the Born charges. A mode's diffusivity sums its couplings to the others by the heat flux, and we gave that sum's delta function a Gaussian's standard deviation of 0.58 meV, which is four spacings of the lower half of the modes. The modes have Bose–Einstein statistics, and the structure is frozen at every temperature. Anharmonicity, the long free paths of sound waves, any electrons' heat and a film's interfaces are left out.", "known_error": "It usually reads low, and it failed its check on changes. For about 35 chalcogenide glasses and films at room temperature, it gave a median of about 0.75 of the measured value, and 0.6 to 1.15 for eight in ten. Most bulk selenides read about 0.7, as did Ge₂Sb₂Te₅, the best-measured film, while one laboratory's films and two Te-rich glasses mostly read high. It followed the changes among bulk Ge–Ga–Se glasses, but among like tellurides it did worse than assuming none. Other temperatures are unchecked, and many such glasses soften or crystallise below 600 K.", "cautions": ["Some of these results are doubtful; see the notes after them."], "at_300_k_w_per_m_k": 0.156, "along_x_y_and_z_at_300_k_w_per_m_k": [0.194, 0.129, 0.145], "by_temperature_w_per_m_k": {"100 K": 0.135, "150 K": 0.146, "200 K": 0.151, "250 K": 0.154, "300 K": 0.156, "400 K": 0.158, "500 K": 0.159, "600 K": 0.159}, "notes_on_the_results": {"cautions": ["In this cell, some interpolated modes away from Γ are imaginary, and are left out."]}}, "dielectric_response": {"method": "Perturbation theory in r²SCAN+rVV10 by our DFT code, on one shifted k-point, with the ions' part from the harmonic modes at Γ. One soft mode can dominate that part in a cell.", "known_error": "These weren't checked against measurements, and defect levels in a quenched cell's gap can inflate them. In 99 chalcogenide cells the electronic constant was a median 6% above that of a method in VASP, and the static one 9%.", "electronic_dielectric_constant": 5.18, "static_dielectric_constant": 6.34, "mean_born_charges_e": {"As": 1.71, "S": -0.52}}, "run_times": ["r²SCAN+rVV10 relaxation, perturbation theory with a field and Allen–Feldman sums in our DFT code (103 atoms): 558 s on 16 vCPUs (AMD EPYC)."]}